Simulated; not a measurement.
{"formula": "BiCoF5", "space_group": "C2/c", "property": "effective masses", "method": {"name": "r²SCAN+U without spin–orbit coupling or phonons, as the bare bands' conductivity masses, averaged over each edge's carriers at 300 K", "program": "The DFT code and BoltzTraP2 26.3.1"}, "notes": ["A carrier's mass is the harmonic mean over directions.", "The distance to the next band is the least at one k-point, among the states within 0.1 eV of the edge.", "Spin–orbit coupling on its heavy atoms can change the masses markedly.", "The moments are held in their order, which a real crystal may have lost at 300 K. Another order, even of nearly the same energy, can halve or double a heavy mass.", "Values are capped at 50 mₑ. A heavier mass is only rough, and the interpolation's noise can make it far too light.", "These masses can depend strongly on the U, and with the same U two codes differed by a quarter in one of our tests. Real carriers in such a crystal may hop as small polarons, which are left out.", "Coordinates of k are in the reciprocal axes of the conventional cell.", "The remaining notes are on the crystal's structure and ground state.", "In our tests on five chlorides and bromides, the gap in r²SCAN with a U was up to 1.5 eV too narrow. We have tested no fluoride, whose gap may be several eV too narrow.", "With spin–orbit coupling a gap in r²SCAN+U is usually too narrow, so it needn't be nearer the real one than the gap without.", "r²SCAN+U can choose the wrong magnetic order, or give one to a crystal that really has none."], "caution": "Some of these results are doubtful; see the notes after them.", "values": {"electron_mass_mₑ": 43, "electron_masses_by_direction_mₑ": {"at 13° from [101]": 35, "along b": 42, "at 2° from [10−1]": "over 50"}, "electron_density_of_states_mass_mₑ": 13, "effective_density_of_conduction_states_at_300_K_per_cm3": 1.1e+21, "conduction_bottom_at": "zone-boundary point k = (0.5, 0.5, 0)", "distance_to_the_next_conduction_band_of_its_spin_eV": 0.15, "hole_mass_mₑ": 21, "hole_masses_by_direction_mₑ": {"along b": 16, "at 9° from a": 19, "at 9° from the normal to the ab plane": 41}, "hole_density_of_states_mass_mₑ": 14, "effective_density_of_valence_states_at_300_K_per_cm3": 1.2e+21, "valence_top_at": "zone-boundary point k = (0.5, 0.5, 0)", "distance_to_the_next_valence_band_of_its_spin_eV": 0.0}, "structure": {"cell": {"a": 9.206, "b": 6.757, "c": 7.74, "beta": 114.67}, "sites": [["Bi", "4e", 0, 0.4462, 0.25], ["Co", "4a", 0, 0, 0], ["F", "4e", 0, 0.0985, 0.25], ["F", "8f", 0.0083, 0.307, 0.9645], ["F", "8f", 0.2361, 0.0186, 0.6228]], "relaxed_in": "r²SCAN+U (U = 2.3 eV on Co)", "starting_structure": "a calculated one from the Alexandria database"}, "ground_state": {"method": "r²SCAN+U", "program": "dft", "energy_above_hull_meV_per_atom": 65, "magnetic_order": "antiferromagnetic"}, "notes_on_the_results": {"notes": ["Electrons, whose edge lies at the zone-boundary point k = (0.5, 0.5, 0): 35.3 mₑ at 13° from [101], 42.3 along b and 59 at 2° from [10−1], with a harmonic mean of 43.5. Their density-of-states mass, with all bands and valleys, is 12.5 mₑ. At the edge's own wavevector, the next band of its spin lies 0.18 eV higher. Among the states within 0.1 eV of the edge, that vertical distance falls to about 0.15 eV."], "on_the_method": {"known_error": "We have no test on magnets or on bands as narrow as its electrons' and holes', whose masses depend strongly on the functional and the U, and whose real carriers often hop as small polarons."}}, "run_times": {"this_property": ["r²SCAN+U single point with band energies, 5 runs (14 atoms, 192 k-points, spin-polarised): from 38 s (bands at 121 k-points) to 61 s (bands at 320 k-points) on 16 vCPUs (AMD EPYC), summing to 4.2 min.", "BoltzTraP2, band interpolation and Boltzmann transport (14 atoms, 8 bands, 639 irreducible k-points): 14 s on 4 vCPUs (AMD EPYC).", "Together these used 69 vCPU-minutes."]}}